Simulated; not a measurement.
{"formula": "NdSBr", "space_group": "P2_1/c", "property": "surface energy and band edges", "of": {"face": "(0 1 0)", "termination": "S, with Br at 0.90 Å beneath it as cut"}, "method": {"name": "r²SCAN+rVV10 on a slab", "program": "our DFT code"}, "notes": ["The cut parts a slightly buckled plane of atoms, and a face that ends in the whole plane can have very different values.", "The cut breaks 8.4 Nd–S (2.81 to 2.82 Å) and 4.2 Nd–Br (3.05 Å) bonds per nm², for the two new faces together.", "The slab is bare and stoichiometric. A learned potential (PET-OMat) chose its cut and starting positions, from which r²SCAN+rVV10 relaxed it.", "The remaining notes are on the crystal's structure and ground state.", "Nd is calculated as trivalent, with its 4f electrons held in the core, so their moment and levels are left out. Its PAW file is pslibrary's, regenerated with an added f projector that was set by agreement with VASP.", "The gap in r²SCAN+rVV10 is usually too narrow, but the 4f levels that are left out, above all Pr's and Tb's, can really lie inside a wide gap, and make the real one narrower still."], "caution": "Some of these results are doubtful; see the notes after them.", "values": {"surface_energy_J_per_m2": null, "ionisation_energy_eV": null, "electron_affinity_eV": null}, "structure": {"cell": {"a": 6.948, "b": 7.085, "c": 6.921, "beta": 99.15}, "sites": [["Nd", "4e", 0.1824, 0.036, 0.289], ["S", "4e", 0.0553, 0.7402, 0.5076], ["Br", "4e", 0.4137, 0.1126, 0.7154]], "relaxed_in": "r²SCAN+rVV10", "starting_structure": "a measured one from the Crystallography Open Database", "slab": {"atoms": 24, "thickness_A": 14.2, "surface_cell": {"a": 6.92, "b": 6.95, "gamma": 99.1}}}, "ground_state": {"method": "r²SCAN+rVV10", "program": "our DFT code", "energy_above_hull_meV_per_atom": 0, "magnetic_order_without_4f_moments": "none"}, "notes_on_the_results": {"notes": ["More than 3.5 Å below the face, neighbouring atoms move 1.6 Å against each other as the slab relaxes, so it may no longer be a piece of this crystal. So its figures are unreliable, and none is given as a value."], "on_the_method": {"known_error": "None applies, since it gives no value."}}, "run_times": {"this_property": ["The learned potential PET-OMat, first guess at the structure, which DFT may not use (12 atoms): 7 s on 4 vCPUs (Intel Xeon).", "The learned potential PET-OMat, screening and relaxations of candidate slabs, 3 runs (at most 128 atoms): from 37 s (1 face) to 4.8 min (14 faces) on 16 vCPUs (AMD EPYC), summing to 6.5 min.", "Our DFT code, r²SCAN+rVV10 relaxation in a fixed cell, 7 runs (cell with vacuum): from 17 s (24 atoms, 9 k-points, 5 steps) to 33 s (24 atoms, 9 k-points, 10 steps) on 16 vCPUs (AMD EPYC), summing to 3.1 min.", "Our DFT code, r²SCAN+rVV10 single point, 7 runs: from 9 s (12 atoms, 45 k-points) to 28 s (24 atoms, 4 k-points, cell with vacuum) on 4 vCPUs (AMD EPYC), summing to 2.2 min.", "Our DFT code, r²SCAN+rVV10 single point, 6 runs (9 k-points, cell with vacuum): from 12 s (24 atoms) to 22 s (36 atoms) on 16 vCPUs (AMD EPYC), summing to 92 s.", "Our DFT code, r²SCAN+rVV10 single point with band energies, 3 runs (36 atoms, 9 k-points, cell with vacuum): from 35 s (bands at 16 k-points) to 49 s (bands at 20 k-points) on 16 vCPUs (AMD EPYC), summing to 2.1 min.", "Our DFT code, r²SCAN+rVV10 single point with band energies, 2 runs (12 atoms, bands at 1 k-point): 9 s (3×3×3 k-mesh) and 10 s (36 k-points) on 4 vCPUs (AMD EPYC).", "Our DFT code, HSE06 single point with band energies (12 atoms, 36 k-points, bands at 4 k-points): 2.5 min on 16 vCPUs (AMD EPYC).", "Our DFT code, HSE06 single point, 3 runs (24 atoms, 4 k-points, cell with vacuum): 3.0 to 7.9 min each on 16 vCPUs (AMD EPYC), summing to 18 min.", "Together these used 9.1 vCPU-hours.", "These runs were for 4 cuts of its faces together."]}}